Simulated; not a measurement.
{"formula": "Sr2NpN3", "space_group": "Cmc2_1", "property": "relaxed structure and formation energy", "method": {"name": "r²SCAN", "program": "dft", "known_error": "On compounds of Pa to Cm in our tests, with or without rVV10, it missed over 50 measured formation enthalpies by 0.07 to 0.08 eV per atom and 147 volumes by 2.2% on average."}, "notes": ["The values with spin–orbit coupling rest on a further run, with no atom moved and the spins started along c. All the others leave it out. With Pa to Cm we haven't tested the coupling's effect on the formation energy against measurement, and it can differ much between functionals and between programs.", "The hull is built from a list of measured and predicted phases of these elements, in the same method. Most of those were relaxed by a learned potential and then loosely by DFT, which in a few left the potential's cell as it was.", "In our tests the cohesive energies of Th to Cm missed by up to 1 eV per atom.", "A label such as N1 counts that element's sites, in the structure's order.", "The formation energy is relative to fcc Sr (ferromagnetic in r²SCAN, unlike the real metal; the moments lower that metal by about 8 meV per Sr atom), α-Np and N₂ molecules.", "A partly filled 5f shell has several states in r²SCAN, and a calculation can end in one that is up to 0.1 eV per atom above the lowest, with another gap and another ranking of the magnetic orders.", "The moments on neptunium are the spins alone, without the orbital moment, which opposes the spin and is usually as large or larger. The real moments on neptunium, and their order, may be quite different, or they may vanish.", "Neptunium has no stable isotope, so this crystal is radioactive.", "With spin–orbit coupling a gap in r²SCAN is usually too narrow, so it needn't be nearer the real one than the gap without.", "r²SCAN can choose the wrong magnetic order, or give one to a crystal that really has none."], "caution": "Some of these results are doubtful; see the notes after them.", "structure": {"cell": {"a": 14.684, "b": 5.353, "c": 5.333}, "sites": [["Sr", "8b", 0.1641, 0.2517, 0], ["Np", "4a", 0, 0.2315, 0.4937], ["N", "4a", 0, 0.1882, 0.0678], ["N", "8b", 0.1388, 0.2511, 0.4989]], "relaxed_in": "r²SCAN", "before_relaxation": {"source": "a calculated one from the Open Quantum Materials Database", "space_group": "Cmc2_1", "cell": {"a": 14.663, "b": 5.333, "c": 5.31}, "sites": [["Sr", "8b", 0.1646, 0.2487, 0], ["Np", "4a", 0, 0.2373, 0.4949], ["N", "4a", 0, 0.174, 0.0763], ["N", "8b", 0.1397, 0.2553, 0.5008]]}}, "values": {"formation_energy_eV_per_atom": -1.249, "energy_above_hull_meV_per_atom": 26, "cohesive_energy_eV_per_atom": 4.97, "band_gap_eV": 0.85, "gap_is_direct": true, "least_direct_gap_eV": 0.85, "density_g_per_cm3": 7.2, "volume_Å3_per_atom": 17.47, "magnetic_order": "antiferromagnetic", "kind_of_order_is_decided_in_this_method": false, "net_moment_μB_per_formula_unit": 0.0, "formation_energy_with_spin_orbit_eV_per_atom": -1.264, "band_gap_with_spin_orbit_eV": 0.74, "dimensions_of_bonding": 3, "is_polar": true, "nearest_neighbours_Å": {"Np–N": 2.04, "Sr–N": 2.46}, "neighbours": {"Sr": "6 N at 2.46 to 2.89 Å [SrN₆ octahedron, uneven bonds, angles 74 to 98°]", "Np": "6 N (4 at 2.04 to 2.28 and 2 at 3.07 to 3.13 Å), 8 Sr at 3.54 to 3.67 Å and 2 Np at 3.64 Å", "N1": "4 Np (2 at 2.28, 1 at 3.07 and 1 at 3.13 Å) and 2 Sr at 2.46 Å", "N2": "1 Np at 2.04 Å and 5 Sr at 2.69 to 2.89 Å"}, "shortest_distances_of_other_pairs_Å": {"Sr–Sr": 3.67}, "lowest_mixture_of_other_formulas": [{"formula": "Sr3NpN4", "space_group": "P2/c", "share_of_atoms": 0.667, "formation_energy_eV_per_atom": -1.186, "structure_is_by_analogy": true}, {"formula": "SrNpN2", "space_group": "R-3m", "share_of_atoms": 0.333, "formation_energy_eV_per_atom": -1.385, "structure_is_from": "OQMD"}], "energy_above_that_mixture_meV_per_atom": 3}, "notes_on_the_results": {"notes": ["DFT reaches this structure both by itself and after a learned potential has taken the relaxation's first steps. No distortion of lower symmetry was looked for, except any that an order of spins or orbitals brings, so the crystal may be unstable against one.", "Through its 6 N, Sr shares edges with 8 Sr and 4 Np, and corners with 5 Sr (Sr–N–Sr 157 to 164°) and 1 Np. Through its 6 N, Np shares edges with 8 Sr and 4 Np, and corners with 2 Sr and 4 Np (Np–N–Np 163 to 170°).", "The crystal lies 26 meV per atom above another structure of this formula, one built by analogy with a form of Sr₂PaN₃, in space group C2/c. That structure has a formation energy of −1.275 eV per atom and 17.0 Å³ per atom, and is listed with 24 atoms in its primitive cell. On its own mesh of k-points, that structure's gap is 0.8 eV in r²SCAN (a full calculation may find another magnetic order, and a gap that differs by about 1 eV).", "The magnetic order is undecided, since the lowest states are too close to rank with confidence.", "Its gap is called direct or indirect in the zone of the magnetic cell, which is twice as large as the crystal's primitive cell and folds its bands. r²SCAN puts the filled 5f levels of neptunium too high and the empty ones too low, so the real gap may be much wider than r²SCAN's."]}, "run_times": {"relaxation_and_ground_state": ["The learned potential PET-OMat, first guess at the structure, which DFT may not use (12 atoms): 9 s on 4 vCPUs (AMD EPYC).", "r²SCAN single point, 8 runs (12 atoms): from 25 s (120 k-points, light settings) to 2.9 min (192 k-points, spin-polarised) on 4 vCPUs, summing to 13 min.", "r²SCAN single point, 20 runs (spin-polarised): from 15 s (12 atoms, 120 k-points, light settings) to 9.6 min (48 atoms, 64 k-points, light settings) on 16 vCPUs, summing to 32 min.", "r²SCAN single point (48 atoms, 64 k-points, spin-polarised, light settings): 17 min on 32 vCPUs (Intel Xeon).", "r²SCAN relaxation, 2 runs (12 atoms, spin-polarised): 1.8 min (75 k-points, 6 steps) and 2.5 min (120 k-points, 8 steps) on 16 vCPUs (Intel Xeon).", "r²SCAN single point with band energies, 3 runs (24 atoms, spin-polarised): from 54 s (32 k-points, bands at 13 k-points) to 1.8 min (100 k-points, bands at 24 k-points) on 16 vCPUs, summing to 4.1 min.", "r²SCAN+SOC single point with band energies, 2 runs (24 atoms, 32 k-points): 4.2 min (bands at 13 k-points) and 44 min (with a search for the band edges over many further k-points) on 16 vCPUs.", "Together these used 33 vCPU-hours."]}}